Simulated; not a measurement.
{"material": "amorphous SiO₂/largely crystalline HfO₂ with an oxide layer of Al, at 10.9×10¹⁴ cations/cm²", "family": "thinner and thicker dipole layers between amorphous silica and largely crystalline hafnia", "design": {"dopant": "Al", "codopant": null, "share": 50, "cations": 12}, "added_cations_1e14_per_cm2": {"Al": 10.88}, "method": "Learned potentials made this structure. NEP89 quenched the two films, and PET-MAD relaxed them, and then, with every mass set to 25 u, melted the middle of the stack at 5000 K, held it at 3200 K for 4.5 ps, cooled it to 1400 K in 9 ps and then to 100 K, and relaxed it. r²SCAN at 500 eV (PAW, Γ point, dipole correction) then relaxed it for up to 12 steps, towards 0.12 eV/Å. Atoms tagged 0 stayed where the potentials put them, and those tagged 2 moved as one body. The undoped stacks' and crystalline oxides' values were calculated beforehand in the DFT code, with the same PAW files. A threshold shift is the vacuum step of a blank, which is the same stack with a layer of HfO₂, less this stack's. The blank's layer has as many cations as this one. What HSE06 adds to the blank is taken from a blank with eight. No cell was tested for whether bonds still join the silica to the hafnia.", "check_against_measurements": "At this dose the method failed its check. With La, Al and Y, mean shifts from the blank were 0.37 V off, where predicting no shift gives 0.29, though the three came out in the measured order. From the stack with no layer, which wasn't the check's zero, they were 0.20 V off. The measured values were interpolated or scaled from other doses, and the other elements and quantities are unchecked at this one. Measured with Al alone, in other stacks: +40 mV for each 10¹⁴/cm² (Suarez-Segovia et al., IEEE Electron Device Letters), and +0.12 V for 0.56 nm of its oxide (Zheng et al., IEEE Transactions on Electron Devices, 2022).", "limits": "There is no silicon channel, gate metal or fixed charge, and the layer was put at the interface by hand. The potentials have no explicit long-range electrostatics. PET-MAD's energies favour large dipoles more than r²SCAN's do, so it probably exaggerates differences between layers. The slab's free faces can set its gap. The melt's height is fixed by an assumed volume for each oxide, which the added thickness mostly repeats.", "note": "This is one small glass. Its step scatters from glass to glass by 0.6 to 1.2 V, depending on the layer, so only the mean of many is a prediction. A state's shares are as the DFT code divides it among the atoms, and another division would give other shares.", "zero_of_the_shifts": "The blank only adds HfO₂ to HfO₂, which should shift nothing, yet its vacuum step lies 0.41 ± 0.05 V from that of the stack with no layer, for an unknown cause. So the zero of these shifts is unsure by about that much, and those from the blank were mostly more negative than the measured ones.", "threshold_shift_of_all_cells_V": {"mean": 0.295, "standard_error": 0.088, "cells": 125, "mean_from_the_stack_with_no_layer": 0.718}, "r2SCAN": {"vacuum_step_hafnia_less_silica_eV": -2.156, "slab_gap_eV": 3.68, "highest_filled_state_shares": {"O": 0.96, "Si": 0.02, "Hf": 0.0, "Al": 0.02}, "lowest_empty_state_shares": {"O": 0.4, "Si": 0.0, "Hf": 0.6, "Al": 0.0}, "threshold_shift_V": 0.301, "largest_force_left_eV_per_angstrom": 0.462, "dopants": {"Al": {"effective_coordination_number": 3.84, "oxygen_bond_angstrom": 1.778, "share_of_its_oxygens_on_Si": 0.56, "share_of_its_oxygens_on_Hf": 0.38}}, "Si_O_Si_bridges": 39, "oxygens_on_one_Si": 18, "O_O_bonds": 0}, "structure_from_the_learned_potentials": {"cell_angstrom": [10.5, 10.5, 30.0], "elements": "O O Si O O Si O Si Si O O O Si O O O O O O O O O O Si O O O O O Si Si O Si Si O O O O Si O O O O Si Si O Si Si Si O O Si Si O Si O O O Si O O O Si O Si O O Si O O O Si O O Hf O O O Hf O Hf O O O O O O Hf O O Hf O O O O O Hf O Hf O Hf O Hf O Hf Hf O Hf Hf Hf O Hf O O Hf O O Hf O Hf O Hf O O O O O O O O Hf Hf O Hf O O O O Hf O Hf O O O O Al O O O O O O O Al O Al Al Al Al O Al O Al O Al O Al Al O O O Al O O", "tags": "101110010000011110111100011001100101111000100010100000101101001000011010121221211211122112111121122211222212222121212122112212211112111222211212111111111111111111111111111111", "positions_angstrom": [[6.543, 7.446, 11.401], [4.267, 9.809, 9.008], [1.185, 0.959, 11.788], [9.961, 3.016, 13.588], [0.196, 10.36, 12.378], [1.011, 0.326, 6.96], [6.202, 9.382, 7.087], [6.492, 0.98, 12.669], [4.406, 6.244, 7.429], [1.91, 1.123, 5.859], [3.037, 5.492, 7.82], [6.726, 3.792, 5.399], [10.164, 8.204, 6.848], [1.112, 6.427, 10.104], [7.668, 0.476, 13.764], [2.042, 1.635, 12.952], [8.818, 3.881, 11.369], [7.624, 4.59, 7.818], [2.556, 8.47, 10.451], [4.204, 9.294, 14.963], [0.263, 2.172, 11.168], [2.243, 0.491, 10.635], [8.337, 10.475, 8.078], [10.288, 6.881, 9.389], [7.386, 8.302, 9.126], [1.954, 3.98, 9.602], [8.334, 9.218, 11.671], [5.408, 3.419, 7.681], [9.9, 5.67, 8.383], [2.742, 7.425, 11.73], [4.902, 9.606, 16.393], [10.489, 1.35, 7.666], [3.357, 1.663, 6.386], [1.792, 5.114, 10.727], [8.288, 2.269, 6.746], [0.822, 4.622, 11.991], [3.115, 5.84, 11.302], [2.131, 4.297, 14.304], [7.87, 8.033, 10.685], [9.252, 4.658, 5.896], [2.946, 2.609, 7.666], [0.332, 9.541, 6.234], [3.994, 7.933, 12.576], [2.288, 4.052, 7.995], [7.985, 3.82, 6.427], [8.599, 2.178, 9.382], [7.816, 2.887, 10.58], [4.647, 9.438, 7.466], [2.702, 9.865, 9.582], [0.233, 6.815, 6.212], [1.908, 10.267, 8.184], [6.268, 4.406, 8.67], [8.918, 1.454, 7.984], [4.84, 5.424, 6.063], [3.308, 4.76, 15.406], [10.433, 8.205, 8.462], [1.544, 7.22, 12.826], [6.543, 3.781, 10.109], [7.622, 9.087, 7.741], [9.136, 7.022, 10.508], [4.16, 0.255, 6.613], [5.475, 5.844, 8.638], [10.198, 3.386, 12.053], [4.175, 7.852, 7.219], [10.364, 5.351, 6.851], [8.543, 8.26, 6.688], [1.026, 4.237, 6.994], [4.993, 2.657, 14.758], [2.603, 9.118, 18.767], [4.233, 2.712, 5.469], [5.635, 10.232, 12.207], [5.255, 3.833, 6.084], [5.578, 6.252, 19.038], [6.778, 0.802, 24.54], [7.19, 2.46, 20.43], [6.781, 4.301, 24.55], [1.527, 0.8, 24.541], [8.234, 0.525, 20.16], [2.822, 9.542, 24.172], [0.153, 4.536, 17.342], [6.979, 5.988, 20.394], [9.548, 2.55, 22.781], [5.617, 4.275, 17.438], [0.808, 2.8, 18.928], [6.19, 2.094, 18.733], [9.219, 7.802, 24.593], [6.826, 6.048, 22.589], [4.314, 4.553, 18.92], [2.974, 7.83, 20.83], [6.823, 9.552, 22.583], [1.758, 6.14, 20.512], [0.465, 0.882, 20.797], [8.246, 5.193, 18.122], [5.746, 7.77, 20.99], [6.827, 2.558, 22.587], [1.65, 8.704, 16.114], [7.308, 3.416, 17.24], [1.575, 6.046, 22.589], [2.825, 2.546, 24.174], [6.779, 7.803, 24.542], [6.98, 9.461, 20.489], [8.223, 4.341, 20.651], [8.074, 9.548, 24.167], [4.295, 9.544, 22.781], [0.161, 0.8, 23.067], [8.075, 2.548, 24.171], [0.093, 6.243, 19.293], [8.075, 6.049, 24.174], [2.823, 6.044, 24.176], [0.16, 7.799, 23.068], [3.968, 7.796, 24.599], [4.554, 0.905, 19.17], [3.973, 4.294, 24.601], [5.758, 0.858, 20.948], [5.409, 7.796, 23.071], [3.038, 6.175, 18.835], [4.297, 6.046, 22.788], [9.806, 4.351, 19.289], [1.526, 7.796, 24.544], [0.164, 4.299, 23.071], [3.006, 0.696, 20.513], [1.587, 9.451, 20.484], [9.219, 0.796, 24.592], [9.546, 9.55, 22.775], [3.549, 2.092, 15.147], [3.967, 0.791, 24.594], [1.577, 2.556, 22.587], [0.825, 2.526, 15.738], [0.481, 4.274, 20.982], [3.498, 2.627, 18.949], [4.27, 7.815, 19.248], [5.414, 4.298, 23.075], [8.595, 4.253, 15.77], [2.08, 2.604, 20.537], [5.529, 9.531, 19.1], [4.299, 2.548, 22.787], [1.573, 9.547, 22.585], [9.222, 4.297, 24.594], [5.408, 0.796, 23.069], [4.403, 8.126, 17.058], [10.026, 0.924, 19.001], [1.53, 4.298, 24.549], [8.122, 7.775, 19.869], [9.547, 6.049, 22.785], [7.293, 1.679, 11.482], [9.485, 5.635, 16.596], [10.339, 9.391, 19.092], [2.885, 4.221, 16.884], [2.964, 6.345, 15.141], [6.242, 2.224, 15.734], [0.442, 7.851, 21.037], [9.522, 9.076, 14.617], [8.672, 1.653, 16.205], [9.684, 7.741, 18.939], [5.54, 2.12, 13.331], [2.152, 9.99, 17.308], [10.428, 8.075, 15.66], [7.34, 0.768, 15.51], [1.326, 5.903, 13.935], [0.062, 6.328, 15.098], [3.234, 7.982, 15.615], [9.579, 7.427, 17.131], [5.473, 8.559, 12.108], [1.008, 0.709, 17.651], [9.612, 2.854, 15.28], [4.751, 4.296, 14.832], [1.381, 3.288, 17.246], [2.009, 2.456, 14.409], [3.904, 0.181, 17.216], [5.704, 4.191, 20.656], [2.97, 4.414, 20.656], [9.22, 9.78, 13.066], [8.689, 2.605, 18.797], [6.431, 10.04, 16.331]]}, "structure_after_r2SCAN": {"cell_angstrom": [10.5, 10.5, 30.0], "elements": "O O Si O O Si O Si Si O O O Si O O O O O O O O O O Si O O O O O Si Si O Si Si O O O O Si O O O O Si Si O Si Si Si O O Si Si O Si O O O Si O O O Si O Si O O Si O O O Si O O Hf O O O Hf O Hf O O O O O O Hf O O Hf O O O O O Hf O Hf O Hf O Hf O Hf Hf O Hf Hf Hf O Hf O O Hf O O Hf O Hf O Hf O O O O O O O O Hf Hf O Hf O O O O Hf O Hf O O O O Al O O O O O O O Al O Al Al Al Al O Al O Al O Al O Al Al O O O Al O O", "tags": "101110010000011110111100011001100101111000100010100000101101001000011010121221211211122112111121122211222212222121212122112212211112111222211212111111111111111111111111111111", "positions_angstrom": [[6.761, 7.708, 11.717], [4.267, 9.809, 9.008], [1.459, 1.178, 11.674], [10.157, 3.25, 13.424], [0.547, 10.564, 12.329], [1.011, 0.326, 6.96], [6.202, 9.382, 7.087], [6.936, 1.008, 12.572], [4.406, 6.244, 7.429], [1.91, 1.123, 5.859], [3.037, 5.492, 7.82], [6.726, 3.792, 5.399], [10.164, 8.204, 6.848], [1.171, 6.494, 10.036], [8.127, 0.435, 13.628], [2.376, 1.908, 12.751], [9.118, 4.13, 11.108], [7.624, 4.59, 7.818], [2.532, 8.616, 10.48], [5.368, 9.191, 14.506], [0.477, 2.334, 11.044], [2.468, 0.693, 10.515], [8.337, 10.475, 8.078], [10.288, 6.881, 9.389], [7.386, 8.302, 9.126], [2.085, 4.047, 9.625], [8.744, 9.341, 11.473], [5.408, 3.419, 7.681], [9.9, 5.67, 8.383], [2.924, 7.626, 11.709], [5.793, 9.575, 16.1], [10.489, 1.35, 7.666], [3.357, 1.663, 6.386], [2.012, 5.289, 10.627], [8.288, 2.269, 6.746], [1.099, 4.775, 11.975], [3.315, 6.071, 11.174], [2.709, 4.443, 14.091], [7.959, 8.143, 10.71], [9.252, 4.658, 5.896], [2.946, 2.609, 7.666], [0.332, 9.541, 6.234], [4.104, 8.218, 12.616], [2.288, 4.052, 7.995], [7.985, 3.82, 6.427], [8.599, 2.178, 9.382], [8.007, 3.084, 10.538], [4.647, 9.438, 7.466], [2.745, 9.949, 9.554], [0.233, 6.815, 6.212], [1.908, 10.267, 8.184], [6.268, 4.406, 8.67], [8.918, 1.454, 7.984], [4.84, 5.424, 6.063], [3.943, 4.9, 15.155], [10.433, 8.205, 8.462], [1.762, 7.296, 12.792], [6.63, 3.846, 10.129], [7.622, 9.087, 7.741], [9.137, 7.008, 10.503], [4.16, 0.255, 6.613], [5.475, 5.844, 8.638], [10.407, 3.554, 11.893], [4.175, 7.852, 7.219], [10.364, 5.351, 6.851], [8.543, 8.26, 6.688], [1.026, 4.237, 6.994], [5.494, 2.631, 14.715], [3.445, 9.259, 18.437], [4.233, 2.712, 5.469], [6.077, 10.346, 11.95], [5.255, 3.833, 6.084], [6.379, 6.353, 18.755], [7.694, 0.892, 24.262], [8.054, 2.527, 20.184], [7.697, 4.392, 24.272], [2.442, 0.89, 24.262], [9.086, 0.596, 19.887], [3.738, 9.632, 23.893], [0.769, 4.642, 17.139], [7.873, 6.054, 20.017], [10.464, 2.64, 22.503], [6.31, 4.377, 17.138], [1.627, 2.89, 18.646], [7.009, 2.17, 18.485], [10.135, 7.892, 24.314], [7.742, 6.138, 22.31], [5.126, 4.66, 18.697], [3.84, 7.956, 20.523], [7.739, 9.642, 22.305], [2.61, 6.24, 20.236], [1.344, 1.006, 20.511], [8.929, 5.371, 18.123], [6.613, 7.865, 20.696], [7.743, 2.648, 22.308], [2.464, 8.839, 15.679], [7.96, 3.465, 17.052], [2.49, 6.136, 22.31], [3.741, 2.636, 23.896], [7.694, 7.893, 24.263], [7.808, 9.534, 20.205], [9.088, 4.385, 20.508], [8.99, 9.638, 23.888], [5.21, 9.634, 22.503], [1.076, 0.89, 22.788], [8.991, 2.638, 23.892], [0.911, 6.327, 19.075], [8.991, 6.139, 23.895], [3.739, 6.134, 23.898], [1.076, 7.889, 22.789], [4.884, 7.886, 24.32], [5.378, 0.967, 18.87], [4.889, 4.384, 24.322], [6.602, 0.931, 20.657], [6.325, 7.886, 22.792], [3.843, 6.275, 18.574], [5.213, 6.136, 22.509], [10.602, 4.438, 19.113], [2.442, 7.886, 24.265], [1.079, 4.389, 22.793], [3.872, 0.772, 20.234], [2.464, 9.565, 20.191], [10.135, 0.886, 24.314], [10.462, 9.64, 22.497], [4.021, 2.097, 15.078], [4.883, 0.881, 24.316], [2.493, 2.646, 22.309], [1.351, 2.705, 15.492], [1.373, 4.347, 20.711], [4.356, 2.706, 18.688], [5.091, 7.91, 18.927], [6.33, 4.388, 22.796], [9.17, 4.436, 15.684], [2.935, 2.691, 20.24], [6.352, 9.609, 18.794], [5.215, 2.638, 22.509], [2.489, 9.637, 22.306], [10.138, 4.387, 24.316], [6.324, 0.886, 22.79], [5.144, 8.185, 16.68], [10.866, 1.018, 18.728], [2.446, 4.389, 24.271], [8.981, 7.901, 19.609], [10.463, 6.139, 22.506], [7.78, 1.996, 11.668], [10.128, 5.793, 16.45], [11.21, 9.501, 18.864], [3.502, 4.35, 16.626], [3.88, 6.45, 14.909], [6.793, 2.208, 15.645], [1.322, 7.954, 20.757], [10.075, 9.064, 14.408], [9.265, 1.81, 16.006], [10.555, 7.861, 18.734], [5.91, 1.998, 13.314], [2.97, 10.077, 16.944], [11.148, 8.125, 15.342], [7.988, 0.846, 15.346], [1.55, 5.761, 13.56], [0.6, 6.323, 14.922], [4.021, 8.096, 15.11], [10.398, 7.562, 16.937], [5.713, 8.792, 12.586], [1.798, 0.77, 17.326], [10.156, 3.049, 15.118], [5.324, 4.247, 14.616], [2.027, 3.443, 16.964], [2.593, 2.605, 14.245], [4.755, 0.194, 16.782], [6.582, 4.278, 20.329], [3.828, 4.504, 20.4], [9.615, 9.817, 12.908], [9.506, 2.706, 18.575], [7.311, 10.01, 16.197]]}, "run_times": ["melt and quench of 2 cells with the learned potential PET-MAD, 64 runs (174 atoms): 3,056 to 6,190 s each on 4 vCPUs (AMD EPYC).", "r²SCAN relaxation, 128 runs (174 atoms): 103 to 1,002 s each on 16 vCPUs (AMD EPYC, Intel Xeon).", "HSE06 single point, 4 runs (174 atoms): 357 to 930 s each on 16 vCPUs (AMD EPYC, Intel Xeon)."]}